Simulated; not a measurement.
{"formula": "BaMnWO6", "space_group": "P312", "property": "refractive index and optical absorption", "method": {"name": "r²SCAN+U by independent particles, moved to HSE06's gap, without excitons, local fields, phonons or spin–orbit coupling", "program": "dft", "known_error": "We have no test on magnets, and in our tests on 54 other crystals with direct gaps over 1.2 eV, it missed the refractive index measured below the gap by 3% on average."}, "notes": ["In a magnet one shift for all transitions is crude, and those within an ion's own shell, which colour many such crystals, are missing. If p, d or f levels of W form a band edge, spin–orbit coupling mixes them, which can brighten a weak or forbidden transition, though not one that parity forbids, and can shrink the spread between polarisations.", "The onsets share the error of HSE06's gap. In our tests on 44 magnetic insulators of 3d metals, HSE06 missed the measured gap, mostly an edge of absorption, by 0.7 eV on average, and was usually too wide.", "Coordinates of k are in the reciprocal axes of the conventional cell.", "The remaining notes are on the crystal's structure and ground state.", "In our tests on oxides, the gap in r²SCAN with a U missed measured ones by 0.5 eV on average, and was about as often too wide as too narrow.", "r²SCAN+U can choose the wrong magnetic order, or give one to a crystal that really has none."], "caution": "The crystal's structure or ground state is in some doubt; see the notes after the results.", "values": {"refractive_index_at_long_wavelengths": 2.09, "electronic_permittivity": 4.38, "refractive_index_at_589_nm": 2.17, "refractive_index_at_589_nm_by_polarisation": {"across c": 2.22, "along c": 2.07}, "birefringence_at_long_wavelengths": 0.12, "birefringence_at_589_nm": 0.145, "abbe_number": 19, "onset_of_direct_absorption_at_1_per_μm_eV": 3.75, "onset_above_band_gap_eV": 0.1, "onset_of_direct_absorption_at_10_per_μm_eV": 4.09, "direct_absorption_at_589_nm_per_μm": 0, "efficiency_of_an_ideal_solar_cell_0.5_μm_thick_by_direct_absorption_percent": 0.4}, "structure": {"cell": {"a": 5.122, "c": 5.737}, "sites": [["Ba", "1a", 0, 0, 0], ["Mn", "1d", "1/3", "2/3", 0.5], ["W", "1f", "2/3", "1/3", 0.5], ["O", "6l", 0.002, 0.3932, 0.6879]], "relaxed_in": "r²SCAN+U (U = 1.7 eV on Mn and 3 eV on W)", "starting_structure": "a calculated one from the Alexandria database"}, "ground_state": {"method": "r²SCAN+U", "program": "dft", "energy_above_hull_meV_per_atom": 32, "magnetic_order": "ferromagnetic", "kind_of_order_is_decided_in_this_method": false}, "notes_on_the_results": {"notes": ["Every transition is moved up by 1.15 eV, which makes the least direct gap 3.70 eV, as in HSE06. The band gap in HSE06 is 3.65 eV, and without phonons nothing is absorbed between the two.", "The transition across r²SCAN+U's least direct gap, at a point near k = (0.66, −0.33, 0.07), is weak: its Kane energy 2|p|²/m is 0.14 eV, as a mean over polarisations (0.00 across c and 0.41 along c). The first transition at that point whose mean Kane energy is 1 eV or more lies 1.42 eV higher.", "Some polarisation reaches 1 per μm at 3.71 eV, and at 3.84 eV all of them do, a spread of 0.13 eV. By axis, it is first reached at 3.84 eV across c and 3.71 eV along c.", "Up to 11 eV, the mean ε₂, smoothed, has peaks of 3.3 at 4.8 eV, 6.1 at 5.9 eV and 3.1 at 9.7 eV.", "The remaining notes are on the crystal's structure and ground state.", "The magnetic order is undecided, since the lowest states are too close to rank with confidence.", "The gap depends on the order: in r²SCAN+U and on the same k-points, another state, with opposed spins and no net moment, has a gap that is 0.10 eV wider."]}, "run_times": {"this_property": ["HSE06 single point with band energies (9 atoms, 4×4×4 k-mesh, bands at 3 k-points, spin-polarised): 38 s on 16 vCPUs (AMD EPYC).", "r²SCAN+U single point with independent-particle optics, 2 runs (9 atoms, 8×8×8 k-mesh, spin-polarised): 80 s (1 k-point for the optics, 30 empty bands) and 22 min (44 empty bands) on 4 vCPUs (AMD EPYC).", "Together these used 1.7 vCPU-hours."]}}